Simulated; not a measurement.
{"formula": "LiGaBr3", "space_group": "P2_1/m", "property": "large polarons", "method": {"name": "r²SCAN+rVV10, by Fröhlich's model and Feynman's solution of it, from the band masses, the Born charges and the vibrations at Γ, with the response to a field in r²SCAN", "program": "dft", "known_error": "In our tests on six simple semiconductors and halides, the electrons' coupling lay within 20% of the value that follows from measurements in five (listed by Devreese, arXiv:cond-mat/0004497) and was half of it in CuCl (whose measured phonon we took from memory), and holes, edges of d or f bands and compounds of Pb, Bi or Po weren't tested."}, "notes": ["Spin–orbit coupling is left out. Where an edge is made of the levels of Br, other than s levels, it can change that carrier's mass severalfold, and the other values change with the mass.", "Masses are in electron masses, at the polar phonons' energy from each band edge, and α is the Fröhlich coupling. The model leaves out short-range forces, which can trap a carrier whatever its α.", "Here k is in the reciprocal vectors of the cell that is given.", "The remaining notes are on the crystal's structure and ground state.", "The gap of a halide in r²SCAN+rVV10 is typically 25 to 35% too narrow, by our tests."], "values": {"electron_frohlich_coupling": 4.13, "electron_polaron_binding_meV": 125, "electron_polaron_mass_m_e": 3.6, "hole_frohlich_coupling": 6.09, "hole_polaron_binding_meV": null, "hole_polaron_mass_m_e": null, "mean_longitudinal_polar_phonon_meV": 28}, "structure": {"cell": {"a": 6.504, "b": 10.339, "c": 7.876, "beta": 92.88}, "sites": [["Li", "2a", 0, 0, 0], ["Li", "2d", 0.5, 0, 0.5], ["Ga", "2e", 0.0242, 0.25, 0.539], ["Ga", "2e", 0.1361, 0.25, 0.254], ["Br", "2e", 0.6597, 0.25, 0.5697], ["Br", "2e", 0.8625, 0.25, 0.0388], ["Br", "4f", 0.1695, 0.0669, 0.6917], ["Br", "4f", 0.3425, 0.069, 0.1802]], "relaxed_in": "r²SCAN+rVV10", "starting_structure": "a calculated one from the Materials Project"}, "ground_state": {"method": "r²SCAN+rVV10", "program": "dft", "energy_above_hull_meV_per_atom": 0, "magnetic_order": "none"}, "notes_on_the_results": {"notes": ["ε∞ is 3.57 and ε₀ is 8.56, and 1/ε∞ − 1/ε₀, as a mean over directions, is 0.163. The longitudinal polar modes that screen most lie between 19 and 37 meV.", "Electrons, at the zone-boundary point k = (0, 0, 0.5): the conductivity mass is 1.3, and α uses ⟨√m⟩² = 1.3. Summed over the polar modes, α is 4.13, and with a mean phonon of 28 meV the length √(ħ/2mω) is 10.1 Å. The polaron is bound by 125 meV, and its mass is 3.6. Another valley at the zone-boundary point k = (0.5, 0, −0.5), 0.05 eV further from the gap, is left out.", "Holes, at a point near k = (0.17, 0, −0.34): the conductivity mass is 2.5, and α uses ⟨√m⟩² = 2.8. Summed over the polar modes, α is 6.09, and with a mean phonon of 28 meV the length √(ħ/2mω) is 7.0 Å. The polaron is bound by 193 meV, and its mass is 31. With the band's anisotropy, the coupling is taken to add to the polaron's mass as α = 6.83 would in a round band. By direction and band, the masses run from about 1.4 to 5.4 or more, so one mass stands for them only roughly. The polaron's binding and mass count as no value, since so strongly coupled a carrier may well trap itself and hop, which a large polaron's model doesn't describe. At the zone-boundary point k = (0, 0, 0.5) the valence bands are within 0.03 eV of this edge, which a parabola with that conductivity mass wouldn't be, so the holes' values are rough."]}, "run_times": {"this_property": ["r²SCAN+rVV10 finite-difference Γ-point phonons with their ground state (20 atoms, 24 k-points): 2.5 min on 16 vCPUs (AMD EPYC).", "r²SCAN DFPT permittivity and Born charges with their ground state (20 atoms, 24 k-points, further k-points of its own for the field's response): 26 s on 16 vCPUs (AMD EPYC).", "r²SCAN+rVV10 single point with band energies, 5 runs (20 atoms, 24 k-points): from 6 s (bands at 5 k-points) to 25 s (bands at 197 k-points) on 16 vCPUs (AMD EPYC), summing to 69 s.", "r²SCAN+rVV10 single point with band energies (20 atoms, 24 k-points, bands at 1 k-point): 15 s on 4 vCPUs (AMD EPYC).", "Together these used 67 vCPU-minutes."]}}